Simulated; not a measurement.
{"formula": "Cu2CoB2O6", "space_group": "P2_1/c", "property": "Bader charges", "method": {"name": "r²SCAN+U (U = 3 eV on Cu and 2.3 eV on Co), with Bader's analysis of the density", "program": "our DFT code", "known_error": "In our tests on over 100 crystals, our DFT code's and VASP's mean charges of an element differed by 0.01 e in the median, and by about 0.3 e at most, in perchlorates, where our DFT code's match a calculation with all the electrons."}, "notes": ["Sites are numbered by element in the order of the structure's list, and are given only where an element's atoms differ by 0.05 e or more.", "A Bader charge is not an oxidation state: in a salt it's usually smaller, and in an alloy it also counts how the atoms share the space.", "Our own script averages the atoms' charges, and gives any maximum of the density on a bond between two like atoms of a non-metal or metalloid to those atoms.", "The remaining notes are on the crystal's structure and ground state.", "In our tests on ten oxides and oxychlorides of divalent Cu, the gap in r²SCAN with a U missed measured ones by 0.4 eV on average, and was from 1.0 too narrow to 0.4 too wide.", "r²SCAN+U can choose the wrong magnetic order, or give one to a crystal that really has none.", "Where Cu is beyond divalent, the gap and the moments can be false: r²SCAN with a U gave both to LaCuO₃, whose films are paramagnetic metals (Wang et al., arXiv:2504.07369, 2025)."], "values": {"mean_charges_e": {"Cu": 1.23, "Co": 1.46, "B": 2.41, "O": -1.46}, "charges_of_unlike_sites_e": {"O1": -1.2, "O2": -1.49, "O3": -1.46, "O4": -1.48, "O5": -1.5, "O6": -1.61}, "mean_basin_volumes_Å3": {"Cu": 9.8, "Co": 9.5, "B": 1.5, "O": 12.9}}, "structure": {"cell": {"a": 3.235, "b": 14.884, "c": 9.107, "beta": 93.31}, "sites": [["Cu", "4e", 0.1718, 0.2418, 0.1211], ["Cu", "4e", 0.1872, 0.0434, 0.6375], ["Co", "4e", 0.318, 0.6362, 0.626], ["B", "4e", 0.3117, 0.6521, 0.0952], ["B", "4e", 0.3657, 0.0807, 0.1647], ["O", "4e", 0.1658, 0.1558, 0.7384], ["O", "4e", 0.1933, 0.1169, 0.0377], ["O", "4e", 0.1803, 0.573, 0.0362], ["O", "4e", 0.2697, 0.7329, 0.0283], ["O", "4e", 0.4134, 0.5051, 0.7033], ["O", "4e", 0.4922, 0.1523, 0.2626]], "relaxed_in": "r²SCAN+U (U = 3 eV on Cu and 2.3 eV on Co)", "starting_structure": "a measured one from the Crystallography Open Database"}, "ground_state": {"method": "r²SCAN+U", "program": "our DFT code", "energy_above_hull_meV_per_atom": 33, "magnetic_order": "antiferromagnetic"}, "run_times": {"this_property": ["Our DFT code, r²SCAN+U single point with Bader charges (44 atoms, 96 k-points, spin-polarised): 3.4 min on 16 vCPUs (AMD EPYC)."]}}